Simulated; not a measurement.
{"formula": "CsHg2MnBr8", "space_group": "P-1", "property": "Bader charges", "method": {"name": "r²SCAN+U+rVV10 (U = 1.7 eV on Mn), with Bader's analysis of the density", "program": "our DFT code", "known_error": "In our tests on over 100 crystals, our DFT code's and VASP's mean charges of an element differed by 0.01 e in the median, and by about 0.3 e at most, in perchlorates, where our DFT code's match a calculation with all the electrons."}, "notes": ["Sites are numbered by element in the order of the structure's list, and are given only where an element's atoms differ by 0.05 e or more.", "A Bader charge is not an oxidation state: in a salt it's usually smaller, and in an alloy it also counts how the atoms share the space.", "Our own script averages the atoms' charges, and gives any maximum of the density on a bond between two like atoms of a non-metal or metalloid to those atoms.", "The values leave out spin–orbit coupling.", "The remaining notes are on the crystal's structure and ground state.", "In our tests on five chlorides and bromides, the gap in r²SCAN with a U was up to 1.5 eV too narrow.", "r²SCAN+U+rVV10 can choose the wrong magnetic order, or give one to a crystal that really has none."], "caution": "The crystal's structure or ground state is in some doubt; see the notes after the results.", "values": {"mean_charges_e": {"Cs": 0.86, "Hg": 0.72, "Mn": 1.42, "Br": -0.47}, "charges_of_unlike_sites_e": {"Br1": -0.49, "Br2": -0.51, "Br3": -0.41, "Br4": -0.45}, "mean_basin_volumes_Å3": {"Cs": 37.8, "Hg": 24.2, "Mn": 10.8, "Br": 34.7}}, "structure": {"cell": {"a": 6.844, "b": 6.688, "c": 8.67, "alpha": 73.59, "beta": 83.59, "gamma": 80.65}, "sites": [["Cs", "1a", 0, 0, 0], ["Hg", "2i", 0.4522, 0.5018, 0.7806], ["Mn", "1g", 0, 0.5, 0.5], ["Br", "2i", 0.0629, 0.5672, 0.7811], ["Br", "2i", 0.2221, 0.1712, 0.5606], ["Br", "2i", 0.2903, 0.7176, 0.3658], ["Br", "2i", 0.4715, 0.2031, 0.0981]], "relaxed_in": "r²SCAN+U+rVV10 (U = 1.7 eV on Mn)", "starting_structure": "a calculated one from the Alexandria database"}, "ground_state": {"method": "r²SCAN+U+rVV10", "program": "our DFT code", "energy_above_hull_meV_per_atom": 46, "magnetic_order": "ferromagnetic", "kind_of_order_is_decided_in_this_method": false}, "notes_on_the_results": {"notes": ["The remaining notes are on the crystal's structure and ground state.", "The crystal's relaxation moved far from the starting structure.", "The magnetic order is undecided, since the lowest states are too close to rank with confidence.", "The gap depends on the order: in r²SCAN+U+rVV10 and on the same k-points, another state, with opposed spins and no net moment, has a gap that is 0.11 eV wider."]}, "run_times": {"this_property": ["Our DFT code, r²SCAN+U+rVV10 single point with Bader charges (12 atoms, 144 k-points, spin-polarised): 80 s on 16 vCPUs (Intel Xeon)."]}}